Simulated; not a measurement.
{"material": "amorphous Si₇₇K₂₃ oxide", "nominal_atomic_percent": {"K": 8.66, "O": 62.34, "Si": 29.0}, "how_its_cells_were_made": "The learned potential PET-MAD-S 1.6 cooled 6 melts of about 100 atoms (starting temperature 4000 to 4400 K) at 89 to 98 K/ps, with its pressure corrected to DFT's, to 45% of their starting temperature, and then to 300 K in a few ps. VASP, in r²SCAN+rVV10 without spin, then relaxed each glass's atoms and volume at 0 K. Springs kept the hot anions from pairing. So fast a quench leaves more disorder than a real glass has, and the composition may really crystallise or unmix.", "cell": "Number 4 of 6. One cell's values scatter about the glass's.", "atoms_in_the_cell": {"K": 8, "O": 62, "Si": 29}, "structure": {"method": "A learned potential's quench, last relaxed in r²SCAN+rVV10 by our DFT code.", "cubic_cell_side_angstrom": 11.649, "positions_angstrom": {"K": [[0.77, 9.01, 3.35], [5.88, 4.15, 3.58], [2.68, 2.81, 10.07], [10.22, 5.96, 4.32], [6.38, 7.89, 2.9], [7.1, 6.39, 11.33], [9.63, 1.58, 4.51], [10.64, 4.43, 8.51]], "O": [[5.28, 5.72, 1.67], [3.54, 0.09, 11.2], [1.65, 3.93, 6.62], [3.91, 5.83, 7.75], [0.74, 2.28, 8.41], [4.11, 1.07, 2.58], [3.85, 4.53, 5.37], [5.13, 0.81, 8.15], [8.52, 1.1, 0.34], [6.85, 2.52, 9.1], [2.34, 0.11, 4.29], [0.49, 6.25, 11.64], [6.11, 0.46, 10.51], [4.61, 7.47, 11.54], [6.16, 5.2, 6.38], [10.46, 9.46, 10.46], [2.28, 6.49, 5.95], [0.9, 11.08, 11.14], [3.45, 7.84, 9.17], [2.88, 1.57, 6.94], [7.93, 4.96, 9.51], [9.67, 7.19, 11.42], [1.78, 2.12, 2.71], [1.33, 4.31, 1.49], [10.39, 0.41, 10.29], [8.7, 3.02, 2.1], [8.24, 9.53, 7.11], [11.39, 11.6, 3.85], [5.53, 10.98, 1.13], [10.75, 2.44, 0.5], [7.73, 0.13, 8.41], [11.11, 3.41, 2.97], [7.65, 6.11, 4.4], [2.68, 6.7, 1.67], [0.26, 10.65, 8.64], [11.09, 6.14, 6.61], [10.0, 11.35, 6.94], [4.76, 3.29, 7.45], [5.4, 10.26, 5.99], [2.18, 11.18, 1.72], [2.72, 9.25, 11.45], [10.06, 4.99, 1.04], [6.05, 8.55, 7.99], [6.1, 11.36, 3.68], [5.92, 7.73, 5.52], [0.85, 10.77, 6.13], [3.67, 8.44, 6.75], [5.23, 1.28, 5.62], [7.61, 0.09, 5.8], [3.12, 5.24, 11.49], [10.95, 7.24, 2.18], [1.37, 7.48, 8.02], [9.24, 2.72, 10.04], [6.49, 1.7, 1.97], [0.62, 1.71, 5.68], [10.98, 8.82, 6.95], [7.18, 3.34, 11.57], [8.31, 8.23, 9.43], [1.56, 4.54, 4.09], [7.95, 6.97, 7.02], [10.7, 7.21, 8.99], [5.03, 9.71, 10.43]], "Si": [[7.79, 3.51, 10.0], [3.89, 8.51, 10.51], [6.48, 0.97, 9.02], [4.67, 4.77, 6.79], [4.46, 1.76, 7.01], [4.08, 6.25, 0.83], [10.2, 3.5, 1.61], [2.55, 0.7, 2.81], [1.4, 2.35, 7.0], [2.32, 10.78, 0.14], [8.41, 11.11, 7.1], [1.1, 3.57, 2.9], [10.72, 6.5, 0.83], [7.0, 6.47, 5.78], [9.79, 1.63, 11.08], [5.07, 11.11, 11.2], [2.91, 7.2, 7.54], [5.55, 0.42, 2.33], [11.48, 7.34, 7.52], [6.05, 11.56, 5.31], [11.34, 10.37, 7.16], [1.79, 5.66, 0.74], [7.66, 8.26, 7.94], [0.82, 0.24, 4.95], [5.22, 8.75, 6.59], [2.25, 4.95, 5.52], [9.82, 8.03, 10.04], [11.34, 10.77, 10.12], [7.67, 2.28, 1.05]]}}, "density": {"method": "The volume that VASP's r²SCAN+rVV10 gave after the learned potential's quench.", "known_error": "It was 4% from the measured density (root mean square) in 45 oxide glasses and dense films.", "g_per_cm3": 2.23}, "thermal_conductivity": {"method": "Calculated by the harmonic theory of Allen and Feldman, in r²SCAN+rVV10 without spin, by our plane-wave PAW DFT code. That relaxed the cell's atoms again at its volume, to 0.003 eV/Å, and found its force constants by perturbation theory, at 500 eV and Γ. They were interpolated to 4×4×4 wavevectors, with the long-ranged forces of the Born charges. A mode's diffusivity sums its couplings to the others by the heat flux, and we gave that sum's delta function a Gaussian's standard deviation of 1.4 meV, which is four spacings of the lower half of the modes. The modes have Bose–Einstein statistics, and the structure is frozen at every temperature. Anharmonicity, the long free paths of sound waves, any electrons' heat and a film's interfaces are left out.", "known_error": "It usually reads low, and it failed its check on films. For about 55 bulk oxide glasses at room temperature, it gave a median 0.8 of the measured value, and 0.65 to 1.1 for eight in ten. About a quarter of those were measured as diffusivities, which we multiplied by our own heat capacities. For 19 oxide and nitride films the median was 0.8 too, but that range was 0.5 to 1.6, and it predicted the changes between one laboratory's films no better than assuming none. In–Zn and In–Ga–Zn oxides read 0.45 to 0.75, and no oxide of Hf or Zr could be checked. Other temperatures are nearly unchecked, and the cold values can be much lower still, as Si₃N₄'s was at 100 K.", "cautions": ["Some of these results are doubtful; see the notes after them."], "at_300_k_w_per_m_k": 0.718, "along_x_y_and_z_at_300_k_w_per_m_k": [0.737, 0.733, 0.685], "by_temperature_w_per_m_k": {"100 K": 0.387, "150 K": 0.514, "200 K": 0.603, "250 K": 0.668, "300 K": 0.718, "400 K": 0.789, "500 K": 0.834, "600 K": 0.865}, "notes_on_the_results": {"cautions": ["In this cell, some interpolated modes away from Γ are imaginary, and are left out."]}}, "dielectric_response": {"method": "Perturbation theory in r²SCAN+rVV10 by our DFT code, on a shifted 2×2×2 mesh, with the ions' part from the harmonic modes at Γ. One soft mode can dominate that part in a cell.", "known_error": "These weren't themselves checked against measurements. In 356 oxide cells both constants were a median 2% above those of a method in VASP, whose static constant erred by about 25% against measured oxides. That one was 1.6 to 1.8 times too high for five of nine films with much La or Zr, and only 0.4 to 0.6 of the four highest measured constants, those of Nb₂O₅, SrTa₂O₆, LaLuO₃ and a bismuth borate.", "electronic_dielectric_constant": 2.15, "static_dielectric_constant": 6.42, "mean_born_charges_e": {"K": 1.16, "O": -1.6, "Si": 3.1}}, "run_times": ["r²SCAN+rVV10 relaxation, perturbation theory with a field and Allen–Feldman sums in our DFT code (99 atoms): 602 s on 16 vCPUs (AMD EPYC)."]}